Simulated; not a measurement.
{"formula": "Tl3Cu2SnBr9", "space_group": "P-3m1", "property": "relaxed structure and formation energy", "method": {"name": "r²SCAN+rVV10", "program": "our DFT code"}, "notes": ["A learned potential took the relaxation's first steps, and DFT finished it. No distortion of lower symmetry was looked for, except any that an order of spins or orbitals brings, so the crystal may be unstable against one.", "The hull is built from a list of measured and predicted phases of these elements, in the same method. Most of those were relaxed by a learned potential and then loosely by DFT, which in a few left the potential's cell as it was.", "In our tests the cohesive energies of 22 transition metals missed by 0.4 eV per atom on average, and a compound carries its elements' errors in proportion.", "Without spin–orbit coupling, which lowers free atoms of Tl, Pb, Bi and Po, the cohesive energy is too high.", "The states at the Fermi level are averaged over about 0.1 eV.", "A label such as Tl1 counts that element's sites, in the structure's order.", "The formation energy is relative to hcp Tl, fcc Cu, grey Sn and solid Br₂.", "Our list of phases has no other structure of this formula, so none was compared.", "r²SCAN binds monovalent Cu in halides too weakly against divalent Cu and the metal, by 0.3 to 0.5 eV for each Cu atom in our tests against measurement. So it makes the real CuCl, CuBr and CuI unstable, and halides with less Cu too stable.", "Without a U, r²SCAN+rVV10 can turn an insulating oxide or halide with moments into a metal.", "r²SCAN+rVV10 can give a metal moments that are too large, or that the real one lacks, and can choose the wrong order."], "caution": "Some of these results are doubtful; see the notes after them.", "values": {"formation_energy_eV_per_atom": -0.718, "energy_above_hull_meV_per_atom": 43, "cohesive_energy_eV_per_atom": 2.86, "band_gap_eV": 0.0, "states_at_fermi_level_per_eV_per_atom": 0.22, "unenhanced_sommerfeld_coefficient_mJ_per_K2_per_mol_of_atoms": 0.52, "density_g_per_cm3": 6.15, "volume_Å3_per_atom": 28.42, "magnetic_order": "ferromagnetic", "kind_of_order_is_decided_in_this_method": false, "net_moment_μB_per_formula_unit": 0.37, "formation_energy_with_spin_orbit_eV_per_atom": -0.678, "band_gap_with_spin_orbit_eV": 0.0, "states_at_fermi_level_with_spin_orbit_per_eV_per_atom": 0.26, "dimensions_of_bonding": 3, "is_polar": false, "nearest_neighbours_Å": {"Cu–Br": 2.53, "Sn–Br": 2.7, "Tl–Br": 3.4}, "neighbours": {"Tl1": "12 Br at 3.68 Å [TlBr₁₂ cuboctahedron]", "Tl2": "12 Br (3 at 3.40, 6 at 3.69 and 3 at 4.04 Å) and 1 Cu at 4.03 Å [TlBr₁₂ cuboctahedron]", "Cu": "6 Br (3 at 2.53 and 3 at 2.60 Å) [CuBr₆ octahedron, angles 87 to 93°]", "Sn": "6 Br at 2.70 Å [SnBr₆ octahedron]", "Br1": "2 Cu at 2.53 Å (180° apart) and 4 Tl (2 at 3.40 and 2 at 3.68 Å)", "Br2": "1 Cu at 2.60 Å, 1 Sn at 2.70 Å (Cu–Br–Sn 178°) and 4 Tl (1 at 3.68, 2 at 3.69 and 1 at 4.04 Å)"}, "lowest_mixture_of_other_formulas": [{"formula": "Tl2SnBr6", "space_group": "P2_1/c", "share_of_atoms": 0.6, "formation_energy_eV_per_atom": -0.897, "structure_is_from": "Alexandria"}, {"formula": "Tl2CuBr3", "space_group": "Pnnm", "share_of_atoms": 0.2, "formation_energy_eV_per_atom": -0.763, "structure_is_by_analogy": true}, {"formula": "Cu3Br4", "space_group": "P-43m", "share_of_atoms": 0.175, "formation_energy_eV_per_atom": -0.405, "structure_is_from": "OQMD"}, {"formula": "Cu", "share_of_atoms": 0.025}], "energy_above_that_mixture_meV_per_atom": 43}, "structure": {"cell": {"a": 7.36, "c": 9.086}, "sites": [["Tl", "1a", 0, 0, 0], ["Tl", "2d", "1/3", "2/3", 0.292], ["Cu", "2d", "1/3", "2/3", 0.848], ["Sn", "1b", 0, 0, 0.5], ["Br", "3e", 0.5, 0, 0], ["Br", "6i", 0.1714, 0.8286, 0.6736]], "relaxed_in": "r²SCAN+rVV10", "before_relaxation": {"source": "a calculated one from the Alexandria database", "space_group": "P-3m1", "cell": {"a": 7.518, "c": 9.304}, "sites": [["Tl", "1a", 0, 0, 0], ["Tl", "2d", "1/3", "2/3", 0.2835], ["Cu", "2d", "1/3", "2/3", 0.8466], ["Sn", "1b", 0, 0, 0.5], ["Br", "3e", 0.5, 0, 0], ["Br", "6i", 0.1711, 0.8289, 0.6749]]}}, "notes_on_the_results": {"notes": ["The values with spin–orbit coupling rest on a further run, with no atom moved and the spins started along c. All the others leave it out. In our tests on six compounds, our DFT code and VASP differed by 0.01 eV per atom on average in the coupling's effect on the formation energy. The coupling's change in the states at the Fermi level is only rough, above all near a band's edge, since its tetrahedra aren't corrected for the bands' curvature.", "Through its 12 Br, Tl1 shares faces with 6 Tl, 6 Cu and 2 Sn, and corners with 12 Tl. Through its 12 Br, Tl2 shares faces with 6 Tl, 5 Cu and 3 Sn, and corners with 12 Tl. Through its 6 Br, Cu shares faces with 8 Tl, and corners with 3 Cu (Cu–Br–Cu 180°) and 3 Sn. Through its 6 Br, Sn shares faces with 8 Tl, and corners with 6 Cu.", "The magnetic order is undecided, since the lowest states are too close to rank with confidence.", "Its Fermi level lies about 1.3 eV below a gap of about 0.8 eV, with 2 holes between them for every 15 atoms.", "The moments vanish in a run with spin–orbit coupling, so the magnetic order that is given may exist only without it.", "The run with spin–orbit coupling was repeated from larger moments and by direct minimisation, which found no state that keeps the moments. No other order of spins was started."], "on_the_method": {"known_error": "On compounds with a large volume per atom in our tests, it missed measured formation enthalpies by 0.06 eV per atom and volumes by 1.7% on average. Its competing phases and elements may have used any of our builds. Put on one zero, their energies agreed within 0.13 meV per atom in nine of ten, but about one magnetic run in fifty ended in another state."}}, "run_times": {"relaxation_and_ground_state": ["The learned potential PET-MAD, first guess at the structure, which DFT may not use (15 atoms): 11 s on 4 vCPUs (Intel Xeon).", "Our DFT code, r²SCAN+rVV10 single point, 2 runs (15 atoms): 11 s (18 k-points, spin-polarised) and 11 s (4×4×4 k-mesh, light settings) on 4 vCPUs.", "Our DFT code, r²SCAN+rVV10 single point, 6 runs (spin-polarised, light settings): from 7 s (15 atoms, 4×4×4 k-mesh) to 33 s (30 atoms, 32 k-points) on 16 vCPUs (Intel Xeon), summing to 1.7 min.", "Our DFT code, r²SCAN+rVV10 relaxation, 3 runs (15 atoms): from 20 s (288 k-points, 3 steps) to 41 s (100 k-points, spin-polarised, 6 steps) on 16 vCPUs (Intel Xeon), summing to 84 s.", "Our DFT code, r²SCAN+rVV10 single point with band energies (15 atoms, 288 k-points, bands at 74 k-points, spin-polarised): 29 s on 16 vCPUs (Intel Xeon).", "Our DFT code, r²SCAN+rVV10 single point with density of states (15 atoms, 4×4×4 k-mesh, 8×8×8 k-mesh for the density of states, spin-polarised): 29 s on 16 vCPUs (Intel Xeon).", "Our DFT code, r²SCAN+rVV10+SOC single point with density of states, 2 runs (15 atoms, 4×4×4 k-mesh, 8×8×8 k-mesh for the density of states): 90 s to 1.9 min each on 16 vCPUs (Intel Xeon).", "Our DFT code, r²SCAN+rVV10+SOC single point with density of states (15 atoms, 4×4×4 k-mesh, 8×8×8 k-mesh for the density of states): 14 min on 16 vCPUs (Intel Xeon).", "Our DFT code, r²SCAN+rVV10+SOC single point with density of states (15 atoms, 4×4×4 k-mesh, 8×8×8 k-mesh for the density of states): 9.6 min on 32 vCPUs (Intel Xeon).", "Together these used 11 vCPU-hours."]}}